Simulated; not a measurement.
{"property": "capture of carriers at a defect's level", "host": "monoclinic HfO₂", "formula": "HfO2", "space_group": "P2_1/c", "defect": "Ba on a site of Hf next to In on a site of Hf", "symbol": "Ba_Hf–In_Hf", "level": "(0/-1)", "series": ["Capture at the levels of Ba_Hf–In_Hf in monoclinic HfO₂", "Capture at the (0/-1) level of Ba_Hf in monoclinic HfO₂, alone and with a neighbouring defect", "Capture at the (0/-1) level of In_Hf in monoclinic HfO₂, alone and with a neighbouring defect"], "method": "Every value is calculated by DFT, and not measured, in our plane-wave PAW DFT code. Each is under its method's name: the screened hybrid HSE06; DD-r²SCAN, which is r²SCAN with a share of 1/ε∞ = 0.22 of unscreened exact exchange; the middle-range hybrid HISS; or plain r²SCAN, whose gap is too narrow. The cell has 144 sites, on r²SCAN's lattice, with one mean-value k-point and smooth cutoffs centred on 510 eV (HSE06 and HISS) and 540 eV (DD-r²SCAN and r²SCAN). Each charge's start came from a search of many sites, shapes and spins in r²SCAN and HSE06, on an earlier build. HSE06 relaxed those starts. To find two states that a downhill path joins, one charge's structure is then given the other charge and relaxed. Each method relaxed both states at those spins, and followed each along the line through the minima, with closed shells kept unpolarised. Lower electronic states were searched for at both minima's structures, and not at the other points. The points take a looser SCF tolerance than the default, which moved a test's energy by under 0.2 meV. Where the carrier leaves its orbital on the defect, the difference of the two curves is extended as a straight line. Levels have Kumagai and Oba's correction (Phys. Rev. B 89, 195205), and count from that method's own band edges. The ions beyond the cell are added, as a second vibration that a point charge displaces, to the relaxation energies, Huang–Rhys factors, light, barriers and cross-sections. Cross-sections follow Alkauskas, Yan and Van de Walle (Phys. Rev. B 90, 075202), on each method's anharmonic curves. All take HSE06's electron–phonon coupling with the bands within 26 meV of the edge, uncorrected for the cell's charge, and a point charge's Sommerfeld factor at HSE06's harmonic mean mass. That analysis is by our own code. There is no spin–orbit coupling, dispersion term, vibrational entropy or narrowing of the gap by vibrations.", "lab_check": {"result": "This kind missed most of the marks that were set before it was compared with measurements. Only its levels passed. The figures are HSE06's, mostly for Si, Ge and GaN, and no gate oxide or silicon nitride was checked.", "levels": "Passed in HSE06 and DD-r²SCAN, and missed in the other two. 55 of 57 were found, and missed by 0.13 eV on average (10% of the gap), and by up to 0.67. DD-r²SCAN's missed by 0.13, HISS's by 0.18 and r²SCAN's by 0.28. Differences within a host missed by 0.14 eV, which is 90% of their mean size, though those over 0.2 eV had the right sign in 93% of pairs. The only three in oxides (Ga₂O₃ and ZnO) were all about 0.4 eV too shallow (34 to 71% of their depth). HSE06's gaps of GaN and AlN are 8% too narrow, and the other hybrids' 5 to 16% too wide. Oxides' gaps may be further off.", "relaxation_energies": "Missed. 20 were too large by 0.17 eV on average (53% of the measured mean), as an offset and not a factor, and the other hybrids' were larger still. In GaN about 0.07 eV of that comes from how the measured ones are defined. Changes within a host were good to 28%, and those over 0.1 eV had the right sign in 96% of pairs. Ten phonon energies were 37% too low, largely as they leave out the ions beyond the cell.", "light": "Missed. All 16 energies were too low, by 0.45 eV on average (17%; DD-r²SCAN's missed by 12% and HISS's by 11%) and by up to 1.3 in ZnO, though changes over 0.2 eV within a host all had the right sign. Ten widths in GaN were within 11% on average, but their order was unreliable.", "cross_sections": "Missed badly. 30 of 44 got a value. The 16 that release under three times their relaxation energy were off by a median factor of 10, and by up to 10⁵. The other 14 were off by a median factor of about 6,000, and by up to 10¹⁰ or more, nearly all too low, as were all 7 at attractive centres.", "barriers": "Missed. The cross-sections' own had a value for only 11, which missed by 0.02 eV on average, or as much as their size. Of the 16 classical barriers on the curves, 8 were under 0.1 eV, and the rest were 0.12 to 2.3 eV. So a high barrier or a small cross-section here doesn't show that the real capture is slow."}, "known_error": "A random sample, of 69 levels of 25 defects, was repeated in HSE06 in a cell about twice as large, at one k-point. In gaps over 2 eV the levels moved by 0.3% of the gap on average, the relaxation energies by 1.5% of their mean and the barriers by 5% of theirs. In narrower gaps those were 1.3%, 7% and 27%, the last mostly in a few cases. Cross-sections typically moved under twofold, but at worst by over 10⁵ (in Ge). By the later, fuller set of those repeats, about one in nine distances between the minima, and one in seven Huang–Rhys factors, moved by 10% or more. Searching 26 crossings in all coordinates changed their barriers by about 20% of their mean, and lowered 5 by over 0.1 eV. In a small cell, VASP's HSE06 repeated 172 sums of the two relaxation energies to 0.3% of their mean in the wider gaps, and to 0.5% in the narrower. In one more it ended in another electronic state, and was 55% higher. A barrier that rests on an extended curve is rough. Searching 61 defects again, with three times the random moves, found a lower state at 7 of their 183 stable charges (4%).", "definitions": "Q is the mass-weighted distance along the straight line from the higher charge's minimum (x = 0) to the lower's (x = 1). A charge's relaxation energy is its energy at the other's structure above its own minimum. Its phonon energy is from the cell's curvature along Q about that minimum, and its Huang–Rhys factor counts the phonons in its relaxation. A barrier on the curves is the least classical energy at which the two states meet, with the carrier at its band's edge. Tunnelling or a crossing off the line can make a real activation energy far lower, and a repulsive centre's field adds to it. Marcus's is (released − λ)²/4λ, for the mean relaxation energy λ, where the two are within twofold. A capture is inverted if it releases more than the final charge's relaxation energy. Light's energies are vertical ones, between the level and that band's edge. They're given where they lie in the gap and both charges keep the carrier on the defect, and don't show that it glows. A width is at half height, for a Gaussian. It takes one vibration along the line for all those in the cell, and so is narrower than they would give wherever soft and stiff ones both take part. A cross-section is for direct capture by many phonons alone, into one final structure, and is the coefficient over √(3kT/m), with the density-of-states mass. It leaves out capture through excited or hydrogen-like states, other vibrations, Auger capture and light, so a real one can be far larger. The carrier is taken to be in its band, though many oxides trap holes by themselves. A host's atom between the sites, with an empty site beside it, has sometimes just swung aside by about 1 Å, with its bonds whole. A small v is a vacancy.", "notes_with_values_in_HSE06_unless_they_name_another_method": ["In this host HSE06 traps a hole with no defect, about 0.11 eV from its band's edge. So a defect binds one only by as much as its level is deeper than that.", "Some of these results are doubtful; see the notes after them."], "band_gap_eV": {"HSE06": 5.72, "DD-r²SCAN": 6.58, "HISS": 6.58, "r²SCAN": 4.59}, "level_above_valence_band_eV": {"HSE06": 0.85, "DD-r²SCAN": 1.32, "HISS": 1.33, "r²SCAN": 0.25}, "distance_between_the_minima_u½Å": {"HSE06": 3.04, "DD-r²SCAN": 3.02, "HISS": 3.02, "r²SCAN": 2.75}, "longest_move_of_an_atom_Å": {"HSE06": 0.3, "DD-r²SCAN": 0.29, "HISS": 0.29, "r²SCAN": 0.25}, "part_of_each_relaxation_energy_from_ions_beyond_the_cell_eV": 0.28, "states": [{"charge": 0, "net_spin_μB": 1, "structure_in_HSE06": "One O lies between the sites, with 1 O at 1.44 Å, 1 In at 2.10 Å, 2 Hf at 2.11 to 2.72 Å and 1 Ba at 2.69 Å. One In lies 0.43 Å from a 7-fold site of Hf, with 6 O at 2.04 to 2.32 Å. A 3-fold site of O is empty, 1.20 Å from the O, 1.53 Å from the Ba and 2.40 Å from the In.", "relaxation_is_a_rough_one_from_an_extended_curve_in": "HSE06, DD-r²SCAN and r²SCAN", "relaxation_energy_eV": {"HSE06": 1.06, "DD-r²SCAN": 1.22, "HISS": 1.32, "r²SCAN": 0.7}, "phonon_energy_meV": {"HSE06": 29, "DD-r²SCAN": 30, "HISS": 32, "r²SCAN": 23}, "Huang_Rhys_factor": {"HSE06": 30.0, "DD-r²SCAN": 34.0, "HISS": 36.0, "r²SCAN": 21.0}}, {"charge": -1, "net_spin_μB": 0, "structure_in_HSE06": "One O lies between the sites, with 1 O at 1.44 Å, 1 In at 2.10 Å, 2 Hf at 2.11 to 2.70 Å and 1 Ba at 2.68 Å. One Ba lies 0.64 Å from a 7-fold site of Hf, with 9 O at 2.35 to 3.27 Å. One In lies 0.43 Å from a 7-fold site of Hf, with 6 O at 2.04 to 2.31 Å. A 3-fold site of O is empty, 1.23 Å from the O, 1.48 Å from the Ba and 2.41 Å from the In.", "relaxation_energy_eV": {"HSE06": 1.42, "DD-r²SCAN": 1.44, "HISS": 1.48, "r²SCAN": 1.14}, "phonon_energy_meV": {"HSE06": 32, "DD-r²SCAN": 33, "HISS": 34, "r²SCAN": 31}, "Huang_Rhys_factor": {"HSE06": 39.0, "DD-r²SCAN": 38.0, "HISS": 39.0, "r²SCAN": 31.0}}], "electron_capture": {"reaction": "Ba_Hf–In_Hf(0) + e⁻ → Ba_Hf–In_Hf(-1)", "centre": "neutral", "energy_released_eV": {"HSE06": 4.87, "DD-r²SCAN": 5.26, "HISS": 5.25, "r²SCAN": 4.33}, "Marcus's_barrier_eV": {"HSE06": "over 2.5", "DD-r²SCAN": "over 2.5", "HISS": "over 2.5", "r²SCAN": "over 2.5"}, "emitted_light_eV": {"HSE06": 3.45, "DD-r²SCAN": 3.83, "HISS": 3.77, "r²SCAN": 3.19}, "its_width_at_0_K_eV": {"HSE06": 0.6, "DD-r²SCAN": 0.59, "HISS": 0.59, "r²SCAN": 0.57}, "absorbed_light_that_frees_the_carrier_eV": {"HISS": 6.56}, "doubts_on_the_cross_section": "In HSE06 the capture releases over three times its relaxation energy, where one vibration gives far too little, and other routes usually take over.", "direct_multiphonon_cross_section_at_300_K_cm²": {"HSE06": "under 1e-24", "DD-r²SCAN": "under 1e-24", "HISS": "under 1e-24", "r²SCAN": "under 1e-24"}, "in_HSE06": {"coupling_eV_per_u½Å": 0.0074, "coupling_taken_at": "Ba_Hf–In_Hf(0)", "Sommerfeld_factor_at_300_K": 1.0}}, "hole_capture": {"reaction": "Ba_Hf–In_Hf(-1) + h⁺ → Ba_Hf–In_Hf(0)", "centre": "attractive", "energy_released_eV": {"HSE06": 0.85, "DD-r²SCAN": 1.32, "HISS": 1.33, "r²SCAN": 0.25}, "barrier_rests_on_an_extended_curve_in": "HSE06, DD-r²SCAN and r²SCAN", "barrier_on_the_curves_eV": {"HSE06": 0.01, "DD-r²SCAN": 0.0, "HISS": 0.0, "r²SCAN": 0.08}, "Marcus's_barrier_eV": {"HSE06": 0.03, "DD-r²SCAN": 0.0, "HISS": 0.0, "r²SCAN": 0.12}, "absorbed_light_that_frees_the_carrier_eV": {"HSE06": 2.27, "DD-r²SCAN": 2.75, "HISS": 2.81, "r²SCAN": 1.39}, "doubts_on_the_cross_section": "A value over 1.4e-14 cm² passes what s-wave scattering allows at 300 K, so it only shows that the capture is very fast.", "direct_multiphonon_cross_section_at_300_K_cm²": {"HSE06": 8.3e-13, "DD-r²SCAN": 1.2e-12, "HISS": 1.2e-12, "r²SCAN": 7.2e-14}, "its_range_among_the_hybrids_in_decades": 0.2, "in_HSE06": {"coupling_eV_per_u½Å": 0.049, "coupling_taken_at": "Ba_Hf–In_Hf(0)", "Sommerfeld_factor_at_300_K": 15.0, "coefficient_at_300_K_cm³_per_s": 5.5e-06, "cross_section_cm²": {"150 K": 1.8e-12, "450 K": 5.1e-13}, "its_activation_energy_near_300_K_eV": -0.03}}, "agreement_between_methods": {"the_level_lies": {"in the gap's lower half": "HSE06, DD-r²SCAN, HISS and r²SCAN"}, "the_lower_barrier_on_the_curves_is": {"the hole's": "HSE06, DD-r²SCAN, HISS and r²SCAN"}, "the_electron's_capture_is": {"inverted": "HSE06, DD-r²SCAN, HISS and r²SCAN"}, "the_hole's_capture_is": {"not inverted": "HSE06 and r²SCAN", "inverted": "DD-r²SCAN and HISS"}, "range_of_λ_among_the_hybrids_as_percent_of_its_mean": 12}, "atoms_in_HSE06": {"orbital_that_takes_the_carrier": "By Löwdin's projections at x = 0.5 and one k-point, which can make like atoms differ, it has 56% on O9 (mostly p) and 16% on O15 (mostly p), and 6% on the half of the atoms that is furthest from the defect.", "bonds_and_near_distances_that_change_most_Å_from_0_to_-1": ["O9–O15 2.31 → 2.65", "Hf2–O9 2.257 → 2.050", "Hf3–O9 2.077 → 1.947", "O13–Ba1 3.385 → 3.508", "Hf3–O16 2.162 → 2.265", "O12–Ba1 2.659 → 2.739", "O15–Hf4 2.179 → 2.101"], "columns": "atom | place at x = 0, in Å from the defect's middle | move to x = 1, in Å | moments at x = 0 and 1, in μB | Bader charges likewise", "nearest_atoms": ["O1 | -0.86 0.10 -0.62 | -0.03 -0.01 -0.01 | 0.00 0.00 | -0.74 -0.75", "Ba1 | 1.50 1.10 0.19 | -0.01 -0.07 -0.03 | 0.05 0.00 | 1.60 1.58", "In1 | -0.91 -1.54 0.69 | -0.01 0.00 0.00 | 0.00 0.00 | 2.02 2.01", "O2 | -2.12 0.03 -1.32 | -0.03 0.00 0.00 | 0.00 0.00 | -0.75 -0.74", "O3 | 1.03 -2.16 0.69 | -0.01 0.01 0.00 | 0.00 0.00 | -1.35 -1.36", "O4 | -2.10 -2.86 1.72 | 0.00 -0.01 0.00 | 0.00 0.00 | -1.38 -1.38", "Hf1 | -0.47 1.07 -2.46 | -0.01 0.02 0.01 | 0.00 0.00 | 2.71 2.71", "O5 | -0.02 -0.41 2.26 | -0.01 0.00 0.01 | 0.00 0.00 | -1.37 -1.37", "O6 | -1.64 -2.64 -0.99 | 0.00 0.00 0.00 | 0.00 0.00 | -1.39 -1.39", "O7 | -2.53 -0.07 1.48 | 0.00 -0.01 0.00 | 0.00 0.00 | -1.40 -1.40", "O8 | 2.84 -0.24 1.62 | 0.01 -0.01 0.01 | 0.01 0.00 | -1.38 -1.38", "O9 | 0.91 3.41 0.52 | -0.10 -0.19 0.21 | 0.65 0.00 | -0.92 -1.34", "O10 | 1.19 2.03 -2.15 | 0.00 0.01 -0.02 | 0.00 0.00 | -1.34 -1.34", "O11 | 3.16 -0.28 -1.20 | 0.04 -0.02 -0.02 | 0.01 0.00 | -1.39 -1.39", "O12 | 3.11 2.52 1.76 | 0.04 -0.02 0.00 | 0.00 0.00 | -1.39 -1.39", "O13 | 0.41 2.07 3.24 | -0.02 -0.01 0.08 | 0.01 0.00 | -1.37 -1.37", "Hf2 | 1.57 3.65 2.67 | -0.04 -0.05 -0.06 | 0.00 0.00 | 2.76 2.76", "Hf3 | -1.06 4.07 0.44 | 0.14 -0.01 0.02 | -0.01 0.00 | 2.74 2.73", "O14 | 5.09 -0.47 2.33 | 0.01 0.01 0.00 | 0.00 0.00 | -1.35 -1.35", "O15 | 0.27 5.50 -0.22 | -0.05 0.11 -0.03 | 0.21 0.00 | -1.24 -1.36", "O16 | -2.07 5.08 -1.18 | 0.00 0.00 -0.02 | 0.00 0.00 | -1.41 -1.41", "Hf4 | -0.44 6.14 -2.17 | 0.00 0.01 0.01 | 0.01 0.00 | 2.76 2.75"]}, "curves_in_HSE06": {"columns": "x | Q in u½Å | the cell's energy in eV above its own minimum, of Ba_Hf–In_Hf(0) | of Ba_Hf–In_Hf(-1). Brackets mark a point that the curve leaves out, as one charge's electrons are changing their state there or before it, and a dash one that wasn't obtained.", "points": ["-1.59 | -4.85 | 2.611 | (7.563)", "-1.18 | -3.60 | 1.408 | 5.437", "-0.39 | -1.20 | 0.151 | 2.224", "0.00 | 0.00 | 0.000 | 1.140", "0.25 | 0.76 | 0.057 | 0.640", "0.50 | 1.52 | 0.218 | 0.284", "0.75 | 2.28 | 0.452 | 0.071", "1.00 | 3.04 | (0.661) | 0.000", "1.35 | 4.11 | (0.846) | 0.138", "1.73 | 5.28 | – | 0.596", "2.13 | 6.48 | – | 1.395", "2.55 | 7.75 | – | 2.594"]}, "host_crystal": {"primitive_cell_Å": ["5.1136 0.0000 -0.0068", "0.0000 5.1816 0.0000", "-0.8647 0.0000 5.2237"], "supercell_matrix": [[-1, 2, -1], [1, 2, 1], [2, -1, -1]], "nearest_image_Å": 12.4, "means_over_directions_in_r²SCAN": {"optical_permittivity": 4.55, "static_permittivity": 17.6, "mean_longitudinal_optical_phonon_meV": 83}, "masses_of_one_band_and_valley_in_HSE06": {"electron": {"density_of_states": 1.6, "harmonic_mean": 1.3}, "hole": {"density_of_states": 3.1, "harmonic_mean": 2.7}}}, "notes_on_the_results": {"notes_with_values_in_HSE06_unless_they_name_another_method": ["The search for starts, in HSE06 or r²SCAN, met a state well under its own lowest Ba_Hf–In_Hf(0), at this charge or another, in which the host had rearranged further or another defect had formed. That state wasn't taken as a start."]}, "run_times": ["HSE06 relaxation and search for lower electronic states in our DFT code, 3 runs (144 atoms): 39 to 41 s each on one H100.", "HSE06 in our DFT code: both charges' relaxations, the points of both curves, and the searches for lower electronic states (144 atoms): 244 s on one H100.", "HSE06 relaxation of the perfect supercell, and band edges in the primitive cell, in our DFT code (144 atoms): 19 s on one H200.", "HSE06 electron–phonon couplings with the band edges in our DFT code (144 atoms): 170 s on one H100.", "DD-r²SCAN in our DFT code: both charges' relaxations, the points of both curves, and the searches for lower electronic states (144 atoms): 328 s on one H100.", "DD-r²SCAN relaxation of the perfect supercell, and band edges in the primitive cell, in our DFT code (144 atoms): 17 s on one H200.", "HISS in our DFT code: both charges' relaxations, the points of both curves, and the searches for lower electronic states (144 atoms): 367 s on one H100.", "HISS relaxation of the perfect supercell, and band edges in the primitive cell, in our DFT code (144 atoms): 49 s on one H200.", "r²SCAN in our DFT code: both charges' relaxations, the points of both curves, and the searches for lower electronic states (144 atoms): 1,073 s on 32 vCPUs (Intel Xeon 6975P-C).", "r²SCAN relaxation of the perfect supercell, and band edges in the primitive cell, in our DFT code (144 atoms): 20 s on 32 vCPUs (AMD EPYC)."]}